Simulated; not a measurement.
{"formula": "MgNi2O4", "space_group": "Cm", "property": "Bader charges", "method": {"name": "r²SCAN+U (U = 2.4 eV on Ni), with Bader's analysis of the density", "program": "our DFT code", "known_error": "In our tests on over 100 crystals, our DFT code's and VASP's mean charges of an element differed by 0.01 e in the median, and by about 0.3 e at most, in perchlorates, where our DFT code's match a calculation with all the electrons."}, "notes": ["Sites are numbered by element in the order of the structure's list, and are given only where an element's atoms differ by 0.05 e or more.", "A Bader charge is not an oxidation state: in a salt it's usually smaller, and in an alloy it also counts how the atoms share the space.", "Our own script averages the atoms' charges, and gives any maximum of the density on a bond between two like atoms of a non-metal or metalloid to those atoms.", "The remaining notes are on the crystal's structure and ground state.", "In our tests on oxides of divalent Mn or Ni, the gap in r²SCAN with a U was mostly too narrow, by up to 1.8 eV.", "r²SCAN+U can choose the wrong magnetic order, or give one to a crystal that really has none.", "With a U, an order of the d orbitals can distort a crystal far more than it really does."], "structure": {"cell": {"a": 10.057, "b": 5.781, "c": 5.823, "beta": 125.26}, "sites": [["Mg", "2a", 0, 0, 0], ["Mg", "2a", 0.3778, 0, 0.1528], ["Ni", "2a", 0.0017, 0, 0.4996], ["Ni", "2a", 0.6225, 0, 0.8559], ["Ni", "4b", 0.2493, 0.249, 0.5002], ["O", "2a", 0.2309, 0, 0.7374], ["O", "2a", 0.2434, 0, 0.2898], ["O", "2a", 0.7547, 0, 0.7121], ["O", "2a", 0.7732, 0, 0.2621], ["O", "4b", 0.0182, 0.226, 0.2845], ["O", "4b", 0.4826, 0.2719, 0.7119]], "relaxed_in": "r²SCAN+U (U = 2.4 eV on Ni)", "starting_structure": "a calculated one from the Alexandria database"}, "values": {"mean_charges_e": {"Mg": 1.75, "Ni": 1.45, "O": -1.16}, "charges_of_unlike_sites_e": {"Ni1": 1.55, "Ni2": 1.35, "Ni3": 1.46, "O1": -1.18, "O2": -1.24, "O3": -1.14, "O4": -1.09, "O5": -1.21, "O6": -1.12}, "mean_basin_volumes_Å3": {"Mg": 4.8, "Ni": 8.1, "O": 12.0}}, "ground_state": {"method": "r²SCAN+U", "program": "our DFT code", "energy_above_hull_meV_per_atom": 54, "magnetic_order": "ferrimagnetic"}, "notes_on_the_results": {"notes": ["The remaining notes are on the crystal's structure and ground state.", "The crystal's relaxation began in space group R3m with 14 atoms in the primitive cell, and didn't keep that symmetry.", "Another structure of this formula, one from our own calculations in space group Imma, lies 50 meV per atom below the crystal."]}, "run_times": {"this_property": ["Our DFT code, r²SCAN+U single point with Bader charges (14 atoms, 320 k-points, spin-polarised): 71 s on 16 vCPUs (AMD EPYC)."]}}